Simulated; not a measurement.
{"formula": "BeCdSi2As4", "space_group": "I-4", "property": "effective masses", "method": {"name": "r²SCAN without spin–orbit coupling or phonons, as the bare bands' conductivity masses, averaged over each edge's carriers at 300 K", "program": "The DFT code and BoltzTraP2 26.3.1", "known_error": "In our tests against HSE06 with spin–orbit coupling, r²SCAN's mean masses were 8% off for the electrons of 12 semiconductors and 13% off for the holes of nine, which were mostly too light."}, "notes": ["A carrier's mass is the harmonic mean over directions.", "The distance to the next band is the least at one k-point, among the states within 0.1 eV of the edge.", "Spin–orbit coupling splits a degenerate valence top, and can make the holes' density-of-states mass lighter.", "Coordinates of k are in the reciprocal axes of the conventional cell.", "The remaining notes are on the crystal's structure and ground state.", "The gap in r²SCAN is typically 20 to 30% too narrow, by our tests."], "values": {"electron_mass_mₑ": 0.34, "electron_masses_by_direction_mₑ": {"in the ab plane": 0.35, "along c": 0.33}, "electron_density_of_states_mass_mₑ": 0.74, "effective_density_of_conduction_states_at_300_K_per_cm3": 1.6e+19, "conduction_bottom_at": "zone-boundary point k = (0.5, 0.5, 0)", "distance_to_the_next_conduction_band_eV": 0.12, "hole_mass_mₑ": 0.39, "hole_masses_by_direction_mₑ": {"in the ab plane": 0.38, "along c": 0.42}, "hole_density_of_states_mass_mₑ": 0.97, "effective_density_of_valence_states_at_300_K_per_cm3": 2.4e+19, "valence_top_at": "Γ", "distance_to_the_next_valence_band_eV": 0.0}, "structure": {"cell": {"a": 5.595, "c": 10.92}, "sites": [["Be", "2a", 0, 0, 0], ["Cd", "2c", 0, 0.5, 0.25], ["Si", "2b", 0, 0, 0.5], ["Si", "2d", 0, 0.5, 0.75], ["As", "8g", 0.2264, 0.262, 0.8852]], "relaxed_in": "r²SCAN", "starting_structure": "a calculated one from the Open Quantum Materials Database"}, "ground_state": {"method": "r²SCAN", "program": "dft", "energy_above_hull_meV_per_atom": 44, "magnetic_order": "none"}, "notes_on_the_results": {"notes": ["Two bands meet at the valence top."]}, "run_times": {"this_property": ["r²SCAN single point with band energies (8 atoms, 4×4×4 k-mesh, bands at 49 k-points): 13 s on 4 vCPUs (AMD EPYC).", "r²SCAN single point with band energies, 5 runs (8 atoms, 4×4×4 k-mesh): from 10 s (bands at 269 k-points) to 17 s (bands at 320 k-points) on 16 vCPUs (AMD EPYC), summing to 59 s.", "BoltzTraP2, band interpolation and Boltzmann transport (8 atoms, 7 bands, 814 irreducible k-points): 31 s on 4 vCPUs (AMD EPYC).", "Together these used 19 vCPU-minutes."]}}